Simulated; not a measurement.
{"material": "amorphous Mg₀.₈Si₀.₂O₁.₂ on Si", "family": "amorphous insulators on silicon, germanium and other cubic channels", "design": {"channel": "Si", "host": "Mg", "guest": "Si", "share": 0.2, "nitrogen": 0}, "what": "one cell of amorphous Mg₀.₈Si₀.₂O₁.₂", "formula": "Mg48O72Si12", "method": "Quenched from the melt with the learned potential PET-MAD, which also gave the vibrations, and relaxed with its cell in r²SCAN (our DFT code). The gap with vibrations is from one snapshot, so its difference from the gap at rest is noisy. A gap is at Γ. It passes over one filled level for every 20 anions, and up to as many empty ones that are spread over fewer than ten atoms. The optical permittivity is from r²SCAN in VASP.", "check_against_measurements": {"summary": "This method failed its check, against internal photoemission from one group on 12 channels and photoemission from seven groups on silicon. Between channels, a change in the insulator's conduction edge over the channel's valence edge was 0.68 eV off (root mean square), where 0.5 was allowed and predicting no change gives 0.70. A change of insulator was 0.69 eV off for electrons, against 0.64, and 0.87 for holes, against 0.92. Without silica, both were about twice as far off as predicting no change. Against internal photoemission, the conduction edges of insulators other than silica lay 0.5 eV too low on silicon, on average, and 0.5 eV too high on germanium. Barriers for holes were 0.7 eV too high on average, and Al₂O₃'s and HfO₂'s on silicon 0.9 to 2.3 eV too high. Nine of the alloy channels weren't compared, SiGe among them. The channel's gap, which the barrier for electrons subtracts, is unchecked, as are the density, the permittivity and the bonds.", "properties": {}}, "caveats": ["By our own rule, a cell is partly crystallised if its cations' strongest Bragg peak is over half a perfect crystal's. Glassy ones have 0.15 to 0.4 of it, and some lie between.", "The hybrid's gaps of these glasses can miss those of real films by about 2 eV either way. Silica's is 9.9 eV against a measured 8.9 (Afanas'ev and Stesmans, 2000)."], "quench_ps": 14.4, "partly_crystallised": false, "density_g_cm3": 2.798, "optical_permittivity_zz": 2.656, "gap_ev": {"r2scan": 4.034, "hse06": 5.045, "dielectric_dependent_pbe0": 7.002, "dielectric_dependent_pbe0_with_vibrations": 6.574}, "cations": {"Mg": {"anions_around": 4.604, "median_bond_angstrom": 2.015}, "Si": {"anions_around": 4.0, "median_bond_angstrom": 1.628}}, "largest_force_left_ev_angstrom": 0.034, "structure_from_learned_potential": {"lattice_angstrom": [[11.698, 0.0, 0.0], [0.0, 11.698, 0.0], [0.0, 0.0, 11.698]], "sites_fractional": [["Si", 0.4942, 0.3296, 0.1636], ["O", 0.0009, 0.1324, 0.7907], ["Mg", 0.5084, 0.8229, 0.6413], ["Mg", 0.1146, 0.2549, 0.7825], ["O", 0.3463, 0.4395, 0.8796], ["O", 0.4803, 0.7578, 0.367], ["Mg", 0.6827, 0.1657, 0.2907], ["O", 0.2693, 0.7115, 0.8895], ["O", 0.3907, 0.0134, 0.317], ["O", 0.736, 0.0745, 0.142], ["Mg", 0.3034, 0.4644, 0.268], ["Mg", 0.3166, 0.2927, 0.5769], ["Mg", 0.248, 0.7258, 0.0578], ["O", 0.5363, 0.9627, 0.5456], ["O", 0.8737, 0.7479, 0.632], ["O", 0.3791, 0.3159, 0.0822], ["Mg", 0.6371, 0.6819, 0.3235], ["Mg", 0.4243, 0.0909, 0.1751], ["O", 0.3293, 0.3289, 0.3838], ["O", 0.6325, 0.1416, 0.4464], ["Si", 0.4088, 0.7266, 0.8537], ["Mg", 0.5119, 0.5042, 0.8825], ["Mg", 0.5814, 0.1481, 0.8135], ["O", 0.5655, 0.332, 0.8453], ["Si", 0.7946, 0.4529, 0.3309], ["Mg", 0.1462, 0.586, 0.8772], ["Mg", 0.5164, 0.9237, 0.3796], ["O", 0.2333, 0.1959, 0.6852], ["O", 0.5205, 0.2111, 0.2316], ["O", 0.0132, 0.0543, 0.0598], ["Mg", 0.6623, 0.7195, 0.9911], ["Mg", 0.8196, 0.5623, 0.8919], ["O", 0.9851, 0.8365, 0.4407], ["O", 0.4781, 0.9905, 0.0612], ["Mg", 0.1625, 0.3155, 0.406], ["O", 0.0201, 0.3836, 0.7132], ["O", 0.5883, 0.1683, 0.6568], ["O", 0.5581, 0.5735, 0.4643], ["O", 0.7244, 0.5415, 0.2507], ["Mg", 0.976, 0.8852, 0.6052], ["O", 0.1789, 0.1432, 0.4181], ["O", 0.85, 0.3927, 0.8966], ["O", 0.6057, 0.3594, 0.0876], ["O", 0.0953, 0.9033, 0.2521], ["O", 0.4775, 0.4435, 0.2427], ["Si", 0.7581, 0.7118, 0.7059], ["Mg", 0.0073, 0.8989, 0.1134], ["Mg", 0.837, 0.9007, 0.3627], ["O", 0.8736, 0.0685, 0.3293], ["O", 0.3527, 0.5762, 0.3937], ["Mg", 0.3372, 0.0244, 0.977], ["Mg", 0.5614, 0.3348, 0.6757], ["Mg", 0.3405, 0.5099, 0.7151], ["O", 0.9164, 0.4564, 0.2511], ["Mg", 0.2541, 0.9547, 0.2347], ["Mg", 0.6936, 0.3711, 0.9507], ["Mg", 0.3432, 0.1584, 0.3819], ["O", 0.7011, 0.0666, 0.8781], ["O", 0.2591, 0.5957, 0.1671], ["Si", 0.4454, 0.6574, 0.4595], ["O", 0.0158, 0.6848, 0.2788], ["Si", 0.0072, 0.3513, 0.2517], ["O", 0.4104, 0.8438, 0.7804], ["O", 0.8548, 0.208, 0.6324], ["O", 0.8676, 0.9773, 0.7047], ["Mg", 0.845, 0.6895, 0.2128], ["Mg", 0.7446, 0.2562, 0.5132], ["O", 0.1742, 0.5454, 0.718], ["O", 0.1785, 0.3939, 0.5501], ["O", 0.8571, 0.6744, 0.0321], ["Mg", 0.3204, 0.7082, 0.2817], ["Mg", 0.2311, 0.8584, 0.7711], ["O", 0.7873, 0.7389, 0.3671], ["Mg", 0.1833, 0.0796, 0.5709], ["Mg", 0.6077, 0.5305, 0.135], ["O", 0.7036, 0.382, 0.6167], ["O", 0.657, 0.9249, 0.2841], ["O", 0.749, 0.3219, 0.3457], ["O", 0.39, 0.7211, 0.568], ["O", 0.0997, 0.4973, 0.0114], ["O", 0.4295, 0.4101, 0.6089], ["Si", 0.9267, 0.0999, 0.6772], ["Mg", 0.9013, 0.1177, 0.1674], ["O", 0.2032, 0.7747, 0.3914], ["Mg", 0.1317, 0.1684, 0.0756], ["O", 0.6571, 0.5444, 0.9616], ["Mg", 0.0465, 0.0128, 0.8992], ["Mg", 0.9009, 0.6605, 0.4684], ["O", 0.265, 0.0836, 0.1214], ["Mg", 0.6251, 0.0342, 0.0126], ["Mg", 0.4547, 0.434, 0.4318], ["Si", 0.0938, 0.4676, 0.6285], ["O", 0.135, 0.4101, 0.2489], ["Mg", 0.242, 0.4042, 0.0101], ["O", 0.0148, 0.057, 0.5719], ["O", 0.113, 0.8004, 0.666], ["Mg", 0.8487, 0.3675, 0.7152], ["Mg", 0.242, 0.8098, 0.5504], ["O", 0.599, 0.6974, 0.158], ["Mg", 0.0156, 0.672, 0.6907], ["Mg", 0.6901, 0.5417, 0.5707], ["Mg", 0.4118, 0.2873, 0.9114], ["O", 0.9878, 0.653, 0.8551], ["O", 0.4853, 0.7318, 0.9668], ["O", 0.4219, 0.1288, 0.8657], ["O", 0.9872, 0.2712, 0.1383], ["Mg", 0.3196, 0.0682, 0.7476], ["Si", 0.9631, 0.7375, 0.9635], ["O", 0.6463, 0.7235, 0.6269], ["Mg", 0.4928, 0.8256, 0.1087], ["O", 0.4143, 0.1574, 0.5298], ["O", 0.6817, 0.881, 0.0498], ["O", 0.7799, 0.5736, 0.726], ["O", 0.0749, 0.7443, 0.0491], ["O", 0.8566, 0.8733, 0.1882], ["Mg", 0.7939, 0.9323, 0.8494], ["O", 0.4518, 0.6185, 0.7784], ["O", 0.2729, 0.9555, 0.6296], ["O", 0.0168, 0.5634, 0.5648], ["Mg", 0.0073, 0.1202, 0.4117], ["O", 0.3295, 0.8235, 0.1601], ["O", 0.8125, 0.5151, 0.4523], ["Mg", 0.0922, 0.5727, 0.1669], ["Si", 0.0754, 0.7975, 0.3405], ["Si", 0.5415, 0.1026, 0.5447], ["O", 0.9426, 0.8726, 0.9323], ["O", 0.0008, 0.2823, 0.369], ["Mg", 0.9962, 0.3646, 0.9809], ["Si", 0.732, 0.9326, 0.1681], ["O", 0.7425, 0.7703, 0.8318], ["O", 0.1425, 0.2769, 0.9484], ["O", 0.2115, 0.9877, 0.8723]]}, "structure_after_r2scan": {"lattice_angstrom": [[11.382, 0.146, 0.184], [0.146, 11.565, -0.04], [0.184, -0.04, 11.979]], "sites_fractional": [["Si", 0.5096, 0.3209, 0.1687], ["O", 0.0023, 0.1313, 0.787], ["Mg", 0.5079, 0.823, 0.636], ["Mg", 0.1151, 0.2565, 0.7833], ["O", 0.328, 0.4579, 0.9256], ["O", 0.4716, 0.7627, 0.3724], ["Mg", 0.6924, 0.1552, 0.3036], ["O", 0.2665, 0.7127, 0.8847], ["O", 0.3945, 0.0146, 0.3031], ["O", 0.7366, 0.0753, 0.1389], ["Mg", 0.3083, 0.4588, 0.272], ["Mg", 0.3192, 0.2964, 0.5747], ["Mg", 0.2544, 0.7167, 0.0517], ["O", 0.5448, 0.9611, 0.5412], ["O", 0.8685, 0.7492, 0.6373], ["O", 0.3919, 0.2959, 0.0951], ["Mg", 0.6333, 0.6797, 0.3208], ["Mg", 0.4158, 0.108, 0.1645], ["O", 0.3354, 0.3278, 0.3817], ["O", 0.6457, 0.1503, 0.4618], ["Si", 0.4105, 0.726, 0.8535], ["Mg", 0.4952, 0.5028, 0.8981], ["Mg", 0.5676, 0.1517, 0.8226], ["O", 0.5489, 0.3346, 0.8503], ["Si", 0.806, 0.458, 0.3304], ["Mg", 0.1764, 0.5533, 0.8748], ["Mg", 0.5125, 0.9277, 0.3791], ["O", 0.2372, 0.1977, 0.6828], ["O", 0.5294, 0.2059, 0.2441], ["O", 0.0075, 0.0512, 0.0554], ["Mg", 0.6606, 0.7173, 0.994], ["Mg", 0.8244, 0.5582, 0.8977], ["O", 0.9756, 0.8416, 0.4443], ["O", 0.4729, 0.9952, 0.0586], ["Mg", 0.1658, 0.3028, 0.4012], ["O", 0.0262, 0.3922, 0.7184], ["O", 0.5721, 0.1648, 0.668], ["O", 0.5596, 0.5723, 0.4511], ["O", 0.7365, 0.545, 0.2476], ["Mg", 0.9701, 0.8868, 0.6063], ["O", 0.188, 0.1329, 0.415], ["O", 0.8496, 0.3876, 0.8947], ["O", 0.6252, 0.3468, 0.0932], ["O", 0.0873, 0.9188, 0.2627], ["O", 0.4871, 0.4408, 0.2412], ["Si", 0.7543, 0.7035, 0.7114], ["Mg", 0.0133, 0.8992, 0.1189], ["Mg", 0.8239, 0.9063, 0.3642], ["O", 0.8659, 0.0741, 0.3274], ["O", 0.3475, 0.5753, 0.3881], ["Mg", 0.3304, 0.021, 0.9766], ["Mg", 0.5583, 0.3376, 0.6818], ["Mg", 0.3597, 0.5533, 0.6645], ["O", 0.9376, 0.4615, 0.2573], ["Mg", 0.2533, 0.9595, 0.2347], ["Mg", 0.6883, 0.3659, 0.9454], ["Mg", 0.3575, 0.158, 0.3778], ["O", 0.6945, 0.0676, 0.8792], ["O", 0.2553, 0.5846, 0.1653], ["Si", 0.4402, 0.6537, 0.4517], ["O", 0.0166, 0.6954, 0.2792], ["Si", 0.018, 0.3437, 0.2407], ["O", 0.416, 0.8404, 0.7773], ["O", 0.862, 0.2204, 0.6325], ["O", 0.8603, 0.9863, 0.6995], ["Mg", 0.8423, 0.6963, 0.214], ["Mg", 0.7586, 0.2685, 0.5108], ["O", 0.1928, 0.5396, 0.7072], ["O", 0.1723, 0.3865, 0.5395], ["O", 0.854, 0.6759, 0.0302], ["Mg", 0.3137, 0.7049, 0.2764], ["Mg", 0.2278, 0.8532, 0.7702], ["O", 0.7799, 0.7426, 0.3689], ["Mg", 0.1935, 0.0808, 0.5683], ["Mg", 0.6164, 0.5259, 0.1362], ["O", 0.7011, 0.3878, 0.6174], ["O", 0.6578, 0.9375, 0.288], ["O", 0.7558, 0.3288, 0.3468], ["O", 0.3849, 0.7022, 0.5705], ["O", 0.0853, 0.4994, 0.0182], ["O", 0.4358, 0.415, 0.5958], ["Si", 0.9291, 0.1056, 0.6746], ["Mg", 0.8983, 0.1215, 0.1661], ["O", 0.2012, 0.7814, 0.392], ["Mg", 0.1257, 0.1674, 0.0655], ["O", 0.6519, 0.5406, 0.9661], ["Mg", 0.0384, 0.0101, 0.897], ["Mg", 0.8989, 0.6684, 0.4733], ["O", 0.2541, 0.0814, 0.1195], ["Mg", 0.6263, 0.037, 0.0161], ["Mg", 0.4688, 0.4235, 0.4225], ["Si", 0.1002, 0.4686, 0.6265], ["O", 0.1554, 0.3814, 0.2247], ["Mg", 0.2312, 0.4159, 0.0574], ["O", 0.0188, 0.0578, 0.569], ["O", 0.1096, 0.8019, 0.6652], ["Mg", 0.8489, 0.3829, 0.7157], ["Mg", 0.2361, 0.8105, 0.5495], ["O", 0.5915, 0.6953, 0.1617], ["Mg", 0.0146, 0.6721, 0.6993], ["Mg", 0.6849, 0.5437, 0.5641], ["Mg", 0.3777, 0.2911, 0.9216], ["O", 0.9988, 0.6461, 0.8593], ["O", 0.4775, 0.733, 0.9692], ["O", 0.405, 0.1325, 0.8715], ["O", 0.9807, 0.2722, 0.1301], ["Mg", 0.3155, 0.066, 0.7519], ["Si", 0.9666, 0.7352, 0.962], ["O", 0.6427, 0.7067, 0.6303], ["Mg", 0.4882, 0.8308, 0.1091], ["O", 0.417, 0.1555, 0.5232], ["O", 0.6752, 0.8789, 0.0593], ["O", 0.791, 0.5677, 0.7348], ["O", 0.073, 0.7466, 0.053], ["O", 0.8569, 0.8722, 0.1894], ["Mg", 0.7891, 0.9311, 0.8398], ["O", 0.4549, 0.6118, 0.783], ["O", 0.2803, 0.951, 0.6298], ["O", 0.0208, 0.5687, 0.5695], ["Mg", 0.0136, 0.1054, 0.4032], ["O", 0.3197, 0.8192, 0.1587], ["O", 0.8174, 0.5198, 0.4505], ["Mg", 0.0794, 0.5867, 0.16], ["Si", 0.071, 0.807, 0.3438], ["Si", 0.5466, 0.1036, 0.5503], ["O", 0.9403, 0.868, 0.9207], ["O", 0.008, 0.2697, 0.3522], ["Mg", 0.994, 0.3651, 0.9792], ["Si", 0.7304, 0.9353, 0.169], ["O", 0.7297, 0.7699, 0.8307], ["O", 0.152, 0.2785, 0.9462], ["O", 0.2079, 0.9839, 0.871]]}, "run_times": ["r²SCAN and HSE06 on the channel's crystal in our DFT code (8 atoms): 26 s on 16 vCPUs (Intel Xeon).", "melt, quench and vibrations of the glass with PET-MAD, 6 runs (132 atoms): 2,830 to 3,625 s each on 4 vCPUs (AMD EPYC).", "r²SCAN relaxation of the glass in our DFT code, 6 runs (132 atoms): 139 to 285 s each on 16 vCPUs (AMD EPYC, Intel Xeon).", "levels of the glass in our DFT code, once with HSE06 and twice with dielectric-dependent PBE0, 6 runs (132 atoms): 309 to 537 s each on 16 vCPUs (AMD EPYC, Intel Xeon).", "melt and quench of the insulator on the channel with PET-MAD, 9 runs (247 atoms): 826 to 21,298 s each on 16 vCPUs (AMD EPYC, Intel Xeon).", "r²SCAN relaxation of the stack in our DFT code, 9 runs (247 atoms): 110 to 315 s each on 16 vCPUs (AMD EPYC, Intel Xeon).", "melt and quench of the insulator on the channel with PET-MAD, with no result as it passed its time limit: 21,604 s on 16 vCPUs (AMD EPYC)."]}